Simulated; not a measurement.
{"formula": "Nb3S4", "space_group": "P6_3/m", "property": "a calculation that gave no result", "of": {"calculation": "a search for hops in a learned potential", "settings": {"ion": "S", "by": "interstitial"}}, "method": {"name": "a search for hops in a learned potential, for the crystal as relaxed in r²SCAN", "program": "UPET 0.3.1, and the DFT code"}, "structure": {"cell": {"a": 9.647, "c": 3.385}, "sites": [["Nb", "6h", 0.4851, 0.1117, 0.25], ["S", "2c", "1/3", "2/3", 0.25], ["S", "6h", 0.3461, 0.2881, 0.25]], "relaxed_in": "r²SCAN", "starting_structure": "a calculated one from the Materials Project"}, "ground_state": {"method": "r²SCAN", "program": "dft", "energy_above_hull_meV_per_atom": 0, "magnetic_order": "none"}, "notes_on_the_results": {"notes": ["No barrier is given for interstitial S in all three directions, since the search in the learned potential failed to reach the saddle of a hop that may decide the barrier, and a second search, in PET-OMat, gave no sound path either. So DFT had no sound path to calculate. The search ran in the learned potential PET-MAD, in a supercell of 56 atoms that repeats every 9.6 Å, with the crystal's lattice held. The interstitial and its saddles were then relaxed again in a cell of 168 atoms (16.6 Å), whose energies are given. The interstitial can rest in several forms. Form A is at (0.08, 0.07, 0.25), with 1 S at 2.05 Å. Form B, which is 0.01 eV lower, is at (0.18, 0.09, 0.25), with 1 Nb at 2.72 Å and 1 S at 1.99 Å. Form C, which is 0.21 eV higher, is at (0.16, 0.17, 0.01), with 1 Nb at 2.64 Å and 1 S at 2.01 Å. Form D, which is 0.43 eV higher, is at (0.19, 0.24, 0.17), with 2 Nb at 2.53 to 2.76 Å and 1 S at 1.99 Å. Energies are counted from the interstitial's lowest form. The interstitial's lowest hops are one from form B to form A, of 0.85 Å in the ab plane, with its saddle at 0.12 eV; one from form A to form C, of 1.17 Å, at 0.34 eV; one from form A to form A, of 1.83 Å, at 0.56 eV; one from form A to form A, of 1.25 Å in the ab plane, at 0.68 eV. Of 40 candidate hops, 11 were followed to a saddle, and 7 of those proved to be several hops in a row. Halfway along, and roughly relaxed by the potential in the smaller cell, 2 hops whose saddles weren't reached lie at 0.14 eV (though its saddle is probably over 0.51) and 2.36 eV. The search broke down there, so that is no result. One of their bands had its highest image at 13.74 eV when given up, which is no result either. The search was then repeated with PET-OMat as the potential. As the potential relaxes them, without DFT, the hops that it followed to a saddle cross the crystal in all three directions at 2.82 eV, which is at best an upper limit. That figure doesn't count as a value. As the potential relaxes it, a form of the interstitial has equivalent places 0.7 Å apart, which the search counts as one. No saddle was sought for the step between them, so if the path needs that step, the barrier may be higher. Halfway along, and roughly relaxed by the potential in the smaller cell, one hop whose saddle wasn't reached lies at 2.49 eV. The search broke down there, so that is no result. Its band had its highest image at 5.35 eV when given up, which is no result either. Every barrier, place, length and energy here, but the perfect crystal's, comes from structures that the learned potential relaxed and DFT didn't. Fixed settings of the search for hops, unless a run says otherwise: BFGS relaxes the defect's forms to 0.015 eV/Å or for 150 steps, whichever comes first. Each hop is first relaxed halfway along, in up to 5 of the roomiest ways past the atoms in between. Only hops that may bear on a barrier, and a few more, get a band, by one of those ways. Another way gets one only if its middle lies below that band's top, so a lower way can be missed. A band starts with 5 to 9 images between its ends, and has springs of 1 eV/Å² and the improved tangent. FIRE moves it to 0.3 eV/Å or for 25 steps, and then, with its top image climbing and looser limits for the others, to 0.04 eV/Å or for 80 steps. A band that passes a resting place is split there. A top image that hasn't settled is then moved on its own, by BFGS. A hop is given up if its ends relax to other places, if over 0.12 eV/Å is left on its top image, or if an atom jumps over 2.2 Å between images. In a larger cell BFGS relaxes each form and saddle to 0.01 eV/Å or for 110 steps, with a saddle kept from moving along its band. Any band still running 120 minutes into the search is stopped, and so is any relaxation at 180 minutes. In the supercell the potential has 0.55 eV for the saddle that limits its own easiest path, and on the same structures, with no atom moved, a second potential, PET-OMat, has 0.57 eV."]}, "run_times": {"this_calculation": ["The learned potential PET-MAD, relaxations and nudged elastic bands for an interstitial's hops, then single points of the smaller cell in PET-OMat (57 atoms, at least 11 paths, minima and saddles relaxed again with 169 atoms): 36 min on 16 vCPUs (AMD EPYC).", "The learned potential PET-OMat, relaxations and nudged elastic bands for an interstitial's hops, then single points of the smaller cell in PET-MAD (57 atoms, at least 16 paths, minima and saddles relaxed again with 169 atoms): 79 min on 16 vCPUs (AMD EPYC).", "Together these used 31 vCPU-hours."]}}